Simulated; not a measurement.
{"formula": "Sr2IrO4", "space_group": "I4_1/acd", "property": "surface energy and work function", "of": {"face": "(1 0 3)", "termination": "O, with Sr2IrO2 at 0.25 Å beneath it as cut"}, "method": {"name": "r²SCAN on a slab", "program": "dft"}, "notes": ["The cut breaks 16.7 Sr–O (2.46 to 2.74 Å) and 7.1 Ir–O (1.98 to 2.07 Å) bonds per nm², for the two new faces together.", "The slab is bare and stoichiometric. A learned potential (PET-OMat) chose its cut and starting positions, from which r²SCAN relaxed it, with its middle held.", "The values leave out spin–orbit coupling.", "The remaining notes are on the crystal's structure and ground state.", "Without a U, r²SCAN can turn an insulating oxide or halide with moments into a metal.", "The magnetic orders were compared without spin–orbit coupling, which is strong on Ir, and can change which is lowest.", "r²SCAN can give a metal moments that are too large, or that the real one lacks, and can choose the wrong order."], "caution": "Some of these results are doubtful; see the notes after them.", "structure": {"origin_choice": 2, "cell": {"a": 5.473, "c": 25.933}, "sites": [["Sr", "16d", 0, 0.25, 0.0503], ["Ir", "8a", 0, 0.25, 0.375], ["O", "16d", 0, 0.25, 0.2952], ["O", "16f", 0.1958, 0.4458, 0.125]], "relaxed_in": "r²SCAN", "starting_structure": "a measured one from the Crystallography Open Database", "slab": {"atoms": 84, "thickness_A": 13.9, "surface_cell": {"a": 5.47, "b": 15.59, "gamma": 100.1}}}, "values": {"surface_energy_J_per_m2": null, "work_function_eV": null}, "ground_state": {"method": "r²SCAN", "program": "dft", "energy_above_hull_meV_per_atom": 7, "magnetic_order": "ferromagnetic", "kind_of_order_is_decided_in_this_method": false}, "notes_on_the_results": {"notes": ["More than 3.5 Å below the face, neighbouring atoms move 0.5 Å against each other as the slab relaxes, so it may no longer be a piece of this crystal. So its figures are unreliable, and none is given as a value.", "The remaining notes are on the crystal's structure and ground state.", "The magnetic order is undecided, since the lowest states are too close to rank with confidence.", "The Ir ions lie on a symmetry axis and, by a rough count from the net moment, may have their d level partly filled. Uniform strains that split it led to no clearly lower state, but no run started from a Jahn–Teller distortion that alternates from ion to ion. So r²SCAN could have missed a gap that needs such a distortion, or an order of the orbitals or charges.", "The ground state's Fermi level lies about 0.7 eV below a gap of about 0.8 eV, with 4 holes between them for every 28 atoms.", "Spin–orbit coupling takes the ground state's largest spin moment from 0.45 to 0.09 μB."], "on_the_method": {"known_error": "None applies, since it gives no value."}}, "run_times": {"this_property": ["The learned potential PET-OMat, first guess at the structure, which DFT may not use (28 atoms): 11 s on 4 vCPUs (AMD EPYC).", "The learned potential PET-OMat, screening and relaxations of candidate slabs, 4 runs: from 92 s (at most 96 atoms, 1 face) to 6.3 min (at most 160 atoms, 7 faces) on 16 vCPUs (AMD EPYC), summing to 14 min.", "r²SCAN relaxation in a fixed cell, 5 runs (spin-polarised, cell with vacuum): from 3.3 min (28 atoms, 49 k-points, 5 steps) to 2.1 h (84 atoms, 21 k-points, 9 steps) on 16 vCPUs, summing to 4.5 h.", "r²SCAN single point, 5 runs (spin-polarised): from 2.1 min (28 atoms, 500 k-points) to 10 min (56 atoms, 40 k-points, cell with vacuum) on 16 vCPUs, summing to 28 min.", "r²SCAN single point, 2 runs (84 atoms, 40 k-points, spin-polarised, cell with vacuum): 19 to 24 min each on 32 vCPUs.", "r²SCAN single point with band energies (56 atoms, 40 k-points, bands at 22 k-points, spin-polarised, cell with vacuum): 16 min on 16 vCPUs (AMD EPYC).", "Together these used 111 vCPU-hours.", "These runs were for 4 cuts of its faces together."]}}